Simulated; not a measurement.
{"formula": "Ca2Pt4AgGe3", "space_group": "P-4m2", "property": "plasma frequency and Fermi velocity", "method": {"name": "r²SCAN", "program": "The DFT code and BoltzTraP2 26.3.1", "known_error": "In our tests on 28 metals, its plasma frequencies missed the measured ones by 13% in the median and were mostly too high, most of all in the magnets Fe and FeSn, at 1.7 and 2.6 times the measured."}, "notes": ["BoltzTraP2 interpolated the bands from 276 irreducible k-points. The sums over the Fermi surface are at 300 K, without spin–orbit coupling. The plasma frequency is Drude's, unscreened. All electrons are taken to have one mean free path λ, which isn't calculated. Correlations that make electrons heavier are left out."], "structure": {"cell": {"a": 4.2, "c": 10.789}, "sites": [["Ca", "2g", 0, 0.5, 0.2519], ["Pt", "1a", 0, 0, 0], ["Pt", "1b", 0.5, 0.5, 0], ["Pt", "2g", 0, 0.5, 0.6501], ["Ag", "1c", 0.5, 0.5, 0.5], ["Ge", "1d", 0, 0, 0.5], ["Ge", "2g", 0, 0.5, 0.8714]], "relaxed_in": "r²SCAN", "starting_structure": "a calculated one from the Alexandria database"}, "values": {"plasma_frequency_eV": 4.53, "rms_fermi_velocity_1e5_m_per_s": 5.59, "resistivity_times_mean_free_path_1e-16_ohm_m2": 14.0, "lowest_plasma_frequency_eV": 3.67, "highest_plasma_frequency_eV": 4.91, "resistivity_times_mean_free_path_along_best_axis_1e-16_ohm_m2": 11.2, "resistivity_times_mean_free_path_along_worst_axis_1e-16_ohm_m2": 27.7}, "ground_state": {"method": "r²SCAN", "program": "dft", "energy_above_hull_meV_per_atom": 52, "magnetic_order": "none"}, "notes_on_the_results": {"notes": ["The plasma frequency is 4.91 eV in the ab plane and 3.67 along c, with a root mean square of 4.53. On their own k-mesh, these sums have 0.48 states per eV and atom at the Fermi level.", "The resistivity times λ is 11.2 × 10⁻¹⁶ Ω m² in the ab plane and 27.7 along c, with a harmonic mean of 14.0."]}, "run_times": {"this_property": ["r²SCAN single point with band energies (10 atoms, 256 k-points, bands at 50 k-points): 31 s on 4 vCPUs (AMD EPYC).", "r²SCAN single point with band energies, 4 runs (10 atoms, 256 k-points): from 14 s (bands at 115 k-points) to 38 s (bands at 320 k-points) on 16 vCPUs, summing to 1.9 min.", "BoltzTraP2, band interpolation and Boltzmann transport, 3 runs (10 atoms, 7 bands): from 5 s (50 irreducible k-points) to 7 s (276 irreducible k-points) on 4 vCPUs (Intel Xeon), summing to 18 s.", "Together these used 34 vCPU-minutes."]}}